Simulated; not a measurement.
{"formula": "LaTiSbO6", "space_group": "P312", "property": "band gap", "method": {"name": "HSE06, without phonons or spin–orbit coupling, but for the values that name the coupling", "program": "dft"}, "notes": ["HSE06's band edges were sought on its k-mesh, at points where the ground state's bands lie at or near their edges, and where its own levels pointed to a narrower gap. So a place that symmetry doesn't fix is usually taken from those bands, and is only rough.", "The change that spin–orbit coupling makes to the gap is from HSE06 made self-consistent with it.", "Coordinates of k are in the reciprocal axes of the conventional cell."], "caution": "The crystal's structure or ground state is in some doubt; see the notes after the results.", "structure": {"cell": {"a": 5.225, "c": 5.187}, "sites": [["La", "1a", 0, 0, 0], ["Ti", "1d", "1/3", "2/3", 0.5], ["Sb", "1f", "2/3", "1/3", 0.5], ["O", "6l", 0.0019, 0.3754, 0.289]], "relaxed_in": "r²SCAN", "starting_structure": "a calculated one from the Materials Project"}, "values": {"band_gap_eV": 4.69, "gap_type": "indirect", "valence_top_at": "near k = (0.25, 0, 0)", "conduction_bottom_at": "Γ", "least_direct_gap_eV": 4.84, "least_direct_gap_at": "Γ", "band_gap_with_spin_orbit_eV": 4.68, "least_direct_gap_with_spin_orbit_eV": 4.82}, "ground_state": {"method": "r²SCAN", "program": "dft", "energy_above_hull_meV_per_atom": 8, "band_gap_eV": 3.47, "band_gap_with_spin_orbit_eV": 3.47, "magnetic_order": "none"}, "notes_on_the_results": {"notes": ["The remaining notes are on the crystal's structure and ground state.", "The crystal lies 8 meV per atom above another structure of this formula, one built by analogy with a form of LaTiTaO₆, in space group Pna2_1."], "on_the_method": {"known_error": "In our tests on 35 oxides of early transition metals to which it gave over 4 eV, HSE06's gap was always wider than the measured one, mostly an edge of absorption, by 1.0 eV on average."}}, "run_times": {"this_property": ["HSE06 single point with band energies, 2 runs (9 atoms, 4×4×4 k-mesh): 15 s (bands at 2 k-points) and 23 s (bands at 1 k-point) on 16 vCPUs.", "HSE06+SOC single point with band energies (9 atoms, 4×4×4 k-mesh, bands at 1 k-point): 3.1 min on 16 vCPUs (Intel Xeon).", "Together these used 61 vCPU-minutes."]}}